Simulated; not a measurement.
{"formula": "C12H12B2N4", "space_group": "P2_1/c", "property": "spin–orbit splittings at the band edges", "method": {"name": "r²SCAN with spin–orbit coupling", "program": "dft", "known_error": "In our tests on 11 semiconductors with no atom heavier than tellurium, r²SCAN's split-off energies were typically 5% under the measured ones (in Carrier and Wei, arXiv:cond-mat/0403409), while its gaps are usually too narrow, and its spin splittings have had only one test against measurement (Sakano et al., arXiv:1205.3005)."}, "notes": ["The bands, and so the gap, were made self-consistent with spin–orbit coupling, with no atom moved.", "The crystal has an inversion, which with time reversal keeps every level twofold, so no band's spins are split.", "Coordinates of k are in the reciprocal axes of the conventional cell.", "The remaining notes are on the crystal's structure and ground state.", "In a crystal of molecules, the gap in r²SCAN+rVV10 was typically 35 to 45% narrower than by G₀W₀ in our tests."], "values": {"r²SCAN_gap_without_the_coupling_eV": 3.33, "r²SCAN_gap_with_the_coupling_eV": 3.33, "valence_top_at": "zone-boundary point k = (0.5, 0, 0)", "conduction_bottom_at": "Γ", "valence_spin_splitting_meV": 0, "valence_spin_splitting_coefficient_α_eV_Å": 0, "conduction_spin_splitting_meV": 0, "conduction_spin_splitting_coefficient_α_eV_Å": 0}, "structure": {"cell": {"a": 5.653, "b": 7.31, "c": 13.194, "beta": 90.01}, "sites": [["C", "4e", 0.0165, 0.1567, 0.2466], ["C", "4e", 0.038, 0.1282, 0.1424], ["C", "4e", 0.197, 0.0943, 0.3089], ["C", "4e", 0.2362, 0.0402, 0.1018], ["C", "4e", 0.3985, 0.0071, 0.2678], ["C", "4e", 0.4193, 0.5206, 0.664], ["H", "4e", 0.103, 0.676, 0.4068], ["H", "4e", 0.1373, 0.7243, 0.2219], ["H", "4e", 0.0984, 0.1574, 0.4574], ["H", "4e", 0.2495, 0.0205, 0.0205], ["H", "4e", 0.3036, 0.111, 0.6663], ["H", "4e", 0.4277, 0.0901, 0.867], ["B", "4e", 0.4437, 0.014, 0.4419], ["N", "4e", 0.2223, 0.0986, 0.4132], ["N", "4e", 0.4546, 0.041, 0.6532]], "relaxed_in": "r²SCAN+rVV10", "starting_structure": "a measured one from the Crystallography Open Database"}, "ground_state": {"method": "r²SCAN+rVV10", "program": "dft", "energy_above_hull_meV_per_atom": 190, "magnetic_order": "none"}, "notes_on_the_results": {"notes": ["Without the coupling, neither edge is a threefold level that lies clear of the other bands, so no split-off energy is given."]}, "run_times": {"this_property": ["r²SCAN single point, 2 runs (60 atoms): 10 s (16 k-points) and 11 s (72 k-points) on 16 vCPUs.", "r²SCAN single point with band energies, 2 runs (60 atoms, 16 k-points): 13 s (bands at 35 k-points) and 25 s (bands at 56 k-points) on 16 vCPUs (Intel Xeon).", "r²SCAN+SOC single point with band energies (60 atoms, 16 k-points, with a search for the band edges over many further k-points): 26 s on 16 vCPUs (Intel Xeon).", "Together these used 23 vCPU-minutes."]}}